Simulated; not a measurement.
{"formula": "Tl3AsO4", "space_group": "P6_3", "property": "infrared spectrum", "method": {"name": "r²SCAN, from the harmonic vibrations at Γ and the Born charges", "program": "dft", "known_error": "In our tests of r²SCAN on 200 measured infrared and Raman lines of 41 crystals, half of the frequencies were within 1.6% and nine in ten within 7%, soft ones worst, but no intensity was compared with a measurement."}, "notes": ["By symmetry, the optical modes are 8E2, seen in Raman spectra alone; 7A + 7E1, seen in both Raman and infrared spectra; and 8B, seen in neither.", "Only a few kinds of bond are examined in naming a mode's motion, so it may also stretch others.", "The lines are at their harmonic, transverse frequencies. Stability away from Γ wasn't calculated. Intensities are areas, averaged over directions and for a mole of the formula as it's written. A relative one has the largest as 100, and is null where symmetry forbids the line. Brackets give the direction of the field that is absorbed. Only the main shares of the kinetic energy are given.", "The values leave out spin–orbit coupling.", "The remaining notes are on the crystal's structure and ground state.", "The gap in r²SCAN is typically 20 to 30% too narrow, by our tests."], "structure": {"cell": {"a": 8.737, "c": 5.206}, "sites": [["Tl", "6c", 0.089, 0.3623, 0], ["As", "2b", "1/3", "2/3", 0.4849], ["O", "2b", "1/3", "2/3", 0.1552], ["O", "6c", 0.1249, 0.5253, 0.5853]], "relaxed_in": "r²SCAN", "starting_structure": "a calculated one from the Materials Project"}, "values": {"infrared_active_lines": 14, "strongest_line_cm-1": 777, "its_intensity_km_per_mol": 1376, "total_intensity_km_per_mol": 4282, "highest_polar_longitudinal_frequency_cm-1": 811, "lines": [{"frequency_cm-1": 32, "symmetry": "B", "relative_intensity": null, "raman_active": false, "kinetic_energy": "Tl 91%"}, {"frequency_cm-1": 35, "symmetry": "A (∥ c)", "relative_intensity": 2, "raman_active": true, "kinetic_energy": "Tl 81%"}, {"frequency_cm-1": 40, "symmetry": "E2", "relative_intensity": null, "raman_active": true, "kinetic_energy": "Tl 89%"}, {"frequency_cm-1": 45, "symmetry": "E2", "relative_intensity": null, "raman_active": true, "kinetic_energy": "Tl 94%"}, {"frequency_cm-1": 47, "symmetry": "B", "relative_intensity": null, "raman_active": false, "kinetic_energy": "Tl 88%"}, {"frequency_cm-1": 50, "symmetry": "E1 (⊥ c)", "relative_intensity": 0, "raman_active": true, "kinetic_energy": "Tl 98%"}, {"frequency_cm-1": 53, "symmetry": "E1 (⊥ c)", "relative_intensity": 1, "raman_active": true, "kinetic_energy": "Tl 98%"}, {"frequency_cm-1": 63, "symmetry": "E2", "relative_intensity": null, "raman_active": true, "kinetic_energy": "Tl 92%"}, {"frequency_cm-1": 80, "symmetry": "B", "relative_intensity": null, "raman_active": false, "kinetic_energy": "Tl 100%"}, {"frequency_cm-1": 81, "symmetry": "A (∥ c)", "relative_intensity": 5, "raman_active": true, "kinetic_energy": "Tl 70%, O 21%"}, {"frequency_cm-1": 97, "symmetry": "A (∥ c)", "relative_intensity": 5, "raman_active": true, "kinetic_energy": "Tl 63%, O 24%"}, {"frequency_cm-1": 108, "symmetry": "E2", "relative_intensity": null, "raman_active": true, "kinetic_energy": "O 46%, As 36%, Tl 17%", "motion": "shifts AsO₄ groups"}, {"frequency_cm-1": 111, "symmetry": "B", "relative_intensity": null, "raman_active": false, "kinetic_energy": "O 54%, As 33%", "motion": "shifts AsO₄ groups"}, {"frequency_cm-1": 116, "symmetry": "E1 (⊥ c)", "relative_intensity": 19, "raman_active": true, "kinetic_energy": "O 48%, As 36%, Tl 16%", "motion": "shifts AsO₄ groups"}, {"frequency_cm-1": 168, "symmetry": "E2", "relative_intensity": null, "raman_active": true, "kinetic_energy": "O 84%", "motion": "turns AsO₄ groups"}, {"frequency_cm-1": 173, "symmetry": "A (∥ c)", "relative_intensity": 7, "raman_active": true, "kinetic_energy": "O 80%, As 16%", "motion": "turns AsO₄ groups"}, {"frequency_cm-1": 187, "symmetry": "B", "relative_intensity": null, "raman_active": false, "kinetic_energy": "O 78%", "motion": "turns AsO₄ groups"}, {"frequency_cm-1": 187, "symmetry": "E1 (⊥ c)", "relative_intensity": 8, "raman_active": true, "kinetic_energy": "O 82%", "motion": "turns AsO₄ groups"}, {"frequency_cm-1": 321, "symmetry": "E2", "relative_intensity": null, "raman_active": true, "kinetic_energy": "O 97%", "motion": "bends AsO₄ groups"}, {"frequency_cm-1": 333, "symmetry": "E1 (⊥ c)", "relative_intensity": 2, "raman_active": true, "kinetic_energy": "O 98%", "motion": "bends AsO₄ groups"}, {"frequency_cm-1": 364, "symmetry": "A (∥ c)", "relative_intensity": 37, "raman_active": true, "kinetic_energy": "O 72%, As 28%", "motion": "bends AsO₄ groups"}, {"frequency_cm-1": 366, "symmetry": "B", "relative_intensity": null, "raman_active": false, "kinetic_energy": "O 74%, As 25%", "motion": "bends AsO₄ groups"}, {"frequency_cm-1": 390, "symmetry": "E2", "relative_intensity": null, "raman_active": true, "kinetic_energy": "O 82%, As 18%", "motion": "bends AsO₄ groups"}, {"frequency_cm-1": 401, "symmetry": "E1 (⊥ c)", "relative_intensity": 71, "raman_active": true, "kinetic_energy": "O 81%, As 18%", "motion": "bends AsO₄ groups"}, {"frequency_cm-1": 730, "symmetry": "A (∥ c)", "relative_intensity": 48, "raman_active": true, "kinetic_energy": "O 82%, As 18%", "motion": "stretches As–O antisymmetrically"}, {"frequency_cm-1": 734, "symmetry": "B", "relative_intensity": null, "raman_active": false, "kinetic_energy": "O 82%, As 18%", "motion": "stretches As–O antisymmetrically"}, {"frequency_cm-1": 777, "symmetry": "E1 (⊥ c)", "relative_intensity": 100, "raman_active": true, "kinetic_energy": "O 79%, As 21%", "motion": "stretches As–O antisymmetrically"}, {"frequency_cm-1": 793, "symmetry": "B", "relative_intensity": null, "raman_active": false, "kinetic_energy": "O 98%", "motion": "stretches As–O symmetrically"}, {"frequency_cm-1": 794, "symmetry": "A (∥ c)", "relative_intensity": 8, "raman_active": true, "kinetic_energy": "O 98%", "motion": "stretches As–O symmetrically"}, {"frequency_cm-1": 797, "symmetry": "E2", "relative_intensity": null, "raman_active": true, "kinetic_energy": "O 78%, As 22%", "motion": "stretches As–O antisymmetrically"}]}, "ground_state": {"method": "r²SCAN", "program": "dft", "energy_above_hull_meV_per_atom": 0, "magnetic_order": "none"}, "notes_on_the_results": {"notes": ["The Born charges, as means over directions and each element's atoms, are 1.70 for Tl, 3.56 for As and −2.16 for O. A line's dipole needn't follow from the mean Born charges, since their principal values run from −2.79 to −1.30 for O."]}, "run_times": {"this_property": ["r²SCAN DFPT Γ-point phonons, permittivity and Born charges with their ground state (16 atoms, 45 k-points, further k-points of its own for the field's response): 57 s on 16 vCPUs (AMD EPYC)."]}}